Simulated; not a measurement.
{"formula": "LaMnFeO5", "space_group": "Pbam", "property": "a calculation that gave no result", "of": {"calculation": "magnetocrystalline anisotropy", "settings": {"functional": "r2SCAN", "self-consistent": false}}, "method": {"name": "magnetocrystalline anisotropy, for the crystal as relaxed in r²SCAN+U (U = 1.7 eV on Mn and 2.5 eV on Fe)", "program": "dft"}, "notes": ["The remaining notes are on the crystal's structure and ground state.", "In our tests on oxides, the gap in r²SCAN with a U missed measured ones by 0.5 eV on average, and was about as often too wide as too narrow.", "r²SCAN+U can choose the wrong magnetic order, or give one to a crystal that really has none."], "structure": {"cell": {"a": 7.67, "b": 8.749, "c": 5.745}, "sites": [["La", "4g", 0.1413, 0.3289, 0], ["Mn", "4e", 0, 0, 0.2548], ["Fe", "4h", 0.1132, 0.6426, 0.5], ["O", "4f", 0, 0.5, 0.2756], ["O", "4g", 0.1511, 0.0508, 0], ["O", "4h", 0.1519, 0.0623, 0.5], ["O", "8i", 0.0936, 0.7982, 0.2522]], "relaxed_in": "r²SCAN+U (U = 1.7 eV on Mn and 2.5 eV on Fe)", "starting_structure": "a guess, made by putting other elements into another crystal's structure, and relaxing or resizing it with learned potentials"}, "ground_state": {"method": "r²SCAN+U", "program": "dft", "energy_above_hull_meV_per_atom": 0, "magnetic_order": "ferrimagnetic"}, "notes_on_the_results": {"notes": ["The anisotropy is not settled, since the spins' response to spin–orbit coupling comes out unstable. An unstable response may be the method's fault, or the calculated collinear order may be no minimum."]}, "run_times": {"this_calculation": ["r²SCAN single point with force-theorem magnetic anisotropy, stopped by an error, 3 runs (32 atoms, 36 k-points, spin-polarised): 73 s to 1.9 min each on 16 vCPUs (AMD EPYC), summing to 4.5 min."]}}